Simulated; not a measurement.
{"material": "amorphous Si₆₄B₂₆La₁₀ oxide", "nominal_atomic_percent": {"B": 9.22, "La": 3.55, "O": 64.54, "Si": 22.7}, "how_its_cells_were_made": "The learned potential PET-MAD-S 1.6 cooled 6 melts of about 100 atoms (starting temperature 4200 to 4500 K) at 120 K/ps, with its pressure corrected to DFT's, to 45% of their starting temperature, and then to 300 K in a few ps. VASP, in r²SCAN+rVV10 without spin, then relaxed each glass's atoms and volume at 0 K. Springs kept the hot anions from pairing. So fast a quench leaves more disorder than a real glass has, and the composition may really crystallise or unmix.", "cell": "Number 6 of 6. One cell's values scatter about the glass's.", "atoms_in_the_cell": {"B": 9, "La": 3, "O": 62, "Si": 22}, "structure": {"method": "A learned potential's quench, last relaxed in r²SCAN+rVV10 by our DFT code.", "cubic_cell_side_angstrom": 11.067, "positions_angstrom": {"B": [[3.38, 10.67, 5.48], [9.98, 4.6, 2.22], [5.77, 8.63, 4.86], [10.65, 6.97, 1.28], [2.62, 11.06, 8.93], [5.33, 9.91, 6.8], [7.49, 2.53, 4.38], [9.95, 7.5, 10.12], [6.34, 3.86, 8.67]], "La": [[8.7, 1.52, 6.98], [3.67, 5.44, 8.21], [5.15, 8.94, 10.99]], "O": [[7.03, 3.44, 5.44], [10.82, 8.64, 7.19], [9.66, 1.09, 2.34], [3.21, 2.29, 0.05], [8.02, 7.15, 3.17], [1.87, 1.1, 8.71], [10.57, 3.52, 2.75], [4.87, 0.41, 3.2], [3.8, 0.08, 9.65], [6.24, 5.37, 2.64], [2.27, 0.58, 2.89], [7.22, 0.05, 2.25], [7.19, 2.93, 3.03], [1.92, 5.25, 3.74], [2.15, 8.56, 10.85], [5.96, 7.77, 1.54], [8.98, 2.43, 4.58], [8.18, 1.69, 0.27], [7.61, 6.15, 5.6], [2.56, 2.8, 4.33], [9.42, 10.68, 6.14], [0.69, 2.68, 10.43], [10.97, 5.69, 1.94], [8.72, 4.78, 1.86], [9.77, 6.9, 0.28], [1.85, 4.01, 1.32], [8.24, 8.62, 7.37], [3.97, 7.8, 9.19], [9.18, 4.3, 6.63], [3.97, 10.91, 1.05], [2.39, 6.59, 1.52], [0.1, 6.07, 6.76], [1.55, 7.27, 8.52], [3.55, 9.88, 4.38], [2.89, 9.1, 2.2], [2.2, 9.81, 8.55], [10.1, 6.71, 9.03], [0.53, 3.9, 5.48], [5.68, 1.38, 10.81], [2.35, 0.5, 5.55], [6.94, 8.74, 9.71], [2.43, 4.58, 9.85], [4.24, 10.69, 6.56], [2.98, 4.77, 6.16], [5.6, 7.48, 4.16], [5.45, 8.68, 6.19], [10.47, 2.02, 8.15], [10.18, 8.82, 9.97], [5.13, 3.95, 9.16], [6.76, 4.73, 7.65], [8.97, 10.33, 0.56], [7.25, 2.9, 9.17], [6.96, 1.2, 4.68], [6.29, 10.39, 7.68], [9.35, 8.2, 5.09], [6.65, 3.76, 0.59], [10.89, 0.25, 10.08], [8.54, 10.69, 8.98], [0.27, 1.47, 4.28], [0.34, 8.04, 1.63], [6.47, 9.7, 4.32], [9.87, 5.69, 4.5]], "Si": [[6.89, 2.45, 10.73], [8.48, 0.55, 1.4], [9.47, 9.12, 6.41], [8.7, 6.84, 4.59], [10.12, 2.11, 3.48], [1.65, 5.32, 2.18], [4.12, 1.0, 10.98], [7.17, 4.2, 2.06], [0.06, 7.22, 7.86], [2.07, 3.42, 10.87], [2.48, 8.39, 9.25], [2.08, 4.19, 5.0], [3.5, 10.59, 2.77], [7.61, 4.68, 6.29], [1.96, 8.15, 1.34], [6.41, 6.98, 2.84], [0.41, 1.56, 9.29], [7.46, 9.53, 8.45], [6.38, 0.1, 3.64], [9.64, 10.33, 10.17], [10.46, 4.95, 5.85], [1.87, 1.34, 4.25]]}}, "density": {"method": "The volume that VASP's r²SCAN+rVV10 gave after the learned potential's quench.", "known_error": "It was 4% from the measured density (root mean square) in 45 oxide glasses and dense films.", "g_per_cm3": 2.6}, "thermal_conductivity": {"method": "Calculated by the harmonic theory of Allen and Feldman, in r²SCAN+rVV10 without spin, by our plane-wave PAW DFT code. That relaxed the cell's atoms again at its volume, to 0.003 eV/Å, and found its force constants by perturbation theory, at 500 eV and Γ. They were interpolated to 4×4×4 wavevectors, with the long-ranged forces of the Born charges. A mode's diffusivity sums its couplings to the others by the heat flux, and we gave that sum's delta function a Gaussian's standard deviation of 1.6 meV, which is four spacings of the lower half of the modes. The modes have Bose–Einstein statistics, and the structure is frozen at every temperature. Anharmonicity, the long free paths of sound waves, any electrons' heat and a film's interfaces are left out.", "known_error": "It usually reads low, and it failed its check on films. For about 55 bulk oxide glasses at room temperature, it gave a median 0.8 of the measured value, and 0.65 to 1.1 for eight in ten. About a quarter of those were measured as diffusivities, which we multiplied by our own heat capacities. For 19 oxide and nitride films the median was 0.8 too, but that range was 0.5 to 1.6, and it predicted the changes between one laboratory's films no better than assuming none. In–Zn and In–Ga–Zn oxides read 0.45 to 0.75, and no oxide of Hf or Zr could be checked. Other temperatures are nearly unchecked, and the cold values can be much lower still, as Si₃N₄'s was at 100 K.", "at_300_k_w_per_m_k": 0.694, "along_x_y_and_z_at_300_k_w_per_m_k": [0.653, 0.78, 0.648], "by_temperature_w_per_m_k": {"100 K": 0.351, "150 K": 0.479, "200 K": 0.571, "250 K": 0.64, "300 K": 0.694, "400 K": 0.77, "500 K": 0.819, "600 K": 0.852}}, "dielectric_response": {"method": "Perturbation theory in r²SCAN+rVV10 by our DFT code, on a shifted 2×2×2 mesh, with the ions' part from the harmonic modes at Γ. One soft mode can dominate that part in a cell.", "known_error": "These weren't themselves checked against measurements. In 356 oxide cells both constants were a median 2% above those of a method in VASP, whose static constant erred by about 25% against measured oxides. That one was 1.6 to 1.8 times too high for five of nine films with much La or Zr, and only 0.4 to 0.6 of the four highest measured constants, those of Nb₂O₅, SrTa₂O₆, LaLuO₃ and a bismuth borate.", "electronic_dielectric_constant": 2.34, "static_dielectric_constant": 5.05, "mean_born_charges_e": {"B": 2.24, "La": 3.77, "O": -1.67, "Si": 3.27}}, "run_times": ["r²SCAN+rVV10 relaxation, perturbation theory with a field and Allen–Feldman sums in our DFT code (96 atoms): 357 s on 16 vCPUs (AMD EPYC)."]}